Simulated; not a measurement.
{"title": "Y dissolved in Ir", "series": ["Guests in Ir, on the host's site", "Y in elemental metals, on the host's site"], "method": "Plane-wave PAW DFT in our DFT code, in a neutral periodic cell of the ideal crystal, of fixed size, at 0 K, with no zero-point energy or spin–orbit coupling. The learned potential PET-OMat-S 1.0 proposed starting structures, and gives none of the values. r²SCAN relaxed them with quicker settings: a 2×2×2 k-mesh, a smearing of 0.2 eV, coarser grids, larger cores for a host's late metals, and plane waves that fade out around 390 eV. r²SCAN's energies are single points at those structures, on a 6×6×6 mesh (interpolated from a coarser one) with that cutoff at 570 eV and a search for lower electronic and magnetic states, and are extrapolated from a smearing of 0.1 eV to none. PBEsol, RPBE and optB86b-vdW gave single points on the coarse mesh, with spin only where r²SCAN has moments and with those structures stretched to each one's own lattice, and take r²SCAN's correction for the mesh.", "definitions": "A solution energy is that of putting one guest atom in the crystal, and is positive where that costs energy. The guest comes from hexagonal close-packed Y. A removed host atom joins the host. A relaxation volume is by how much the defect would swell a free crystal, from the cell's pressure. The strain energy is roughly what that swelling would take off the solution energy, and hasn't been taken off. A route's highest saddle includes the making of any vacancy, and so is its activation energy in equilibrium, along its easiest direction. Routes and sites that aren't listed aren't compared, and may be lower.", "known_errors": "These solution energies haven't been checked against measurements. In metals, solutes' activation energies by vacancies were on average 6% off the measured ones, and their differences 74%. That misses our mark for the differences. In tests, a final mesh 1.6 times as dense moved 9 solution energies by 0.03 eV on average (0.9% of their size, and 0.06 eV at most). Cells of twice the size moved 15 solution energies by 0.05 eV on average (1.4% of their size, and 0.19 eV at most). VASP in our DFT code's place moved 9 solution energies by 0.01 eV on average (0.3% of their size, and 0.03 eV at most).", "host": {"name": "Ir", "structure": "face-centred cubic", "space_group": "Fm-3m (225)", "r²SCAN lattice constants, Å": [3.845, 3.845, 3.845], "r²SCAN bulk modulus, GPa": 377, "supercell": "108 sites, at least 11.53 Å from their images"}, "sites": {"on the Ir site": {"solution energy, eV": {"r²SCAN": -0.68, "PBEsol": -0.57, "RPBE": -0.6, "optB86b-vdW": -0.8}, "agreement": "r²SCAN, PBEsol, RPBE and optB86b-vdW put it from -0.80 to -0.57 eV, a spread of 34% of r²SCAN's value.", "in r²SCAN": {"guest's nearest atoms' distances, Å": {"Ir": [2.78, 2.78, 2.78, 2.78, 2.78, 2.78, 2.78, 2.78, 2.78, 2.78, 2.78, 2.78]}, "guest's Bader charge, e": 1.62, "guest's Bader volume, Å³": 10.9, "guest's moment, μB": 0.0, "relaxation volume, Å³": 8.1, "those distances in the perfect crystal, Å": {"Ir": [2.72, 2.72, 2.72, 2.72, 2.72, 2.72, 2.72, 2.72, 2.72, 2.72, 2.72, 2.72]}, "guest's distance from the site, Å": 0.0, "largest move of a host atom, Å": 0.06, "strain energy of the fixed cell, eV": 0.05, "atoms around the guest (x y z from it, Å)": "Ir 0.00 1.96 1.96; Ir 1.96 1.96 0.00; Ir 1.96 0.00 1.97; Ir 0.00 1.96 -1.97; Ir 1.96 -1.97 0.00; Ir 1.96 0.00 -1.97; Ir -1.97 0.00 1.96; Ir -1.97 1.96 0.00; Ir 0.00 -1.97 1.96; Ir -1.97 0.00 -1.97; Ir -1.97 -1.97 0.00; Ir 0.00 -1.97 -1.97"}}}, "compared": {"each route's highest saddle over the guest on its lowest site, eV": {"by vacancies": {"r²SCAN": 3.69, "PBEsol": 4.08, "RPBE": 3.37, "optB86b-vdW": 3.78}}}, "run_times": ["r²SCAN relaxation of the perfect supercell, in our DFT code (108 atoms): 62 s on 16 vCPUs (AMD EPYC).", "r²SCAN single points at the full cutoff, on the fine mesh with a search for lower electronic states, and on the coarse mesh, in our DFT code (108 atoms): 1,034 s on 16 vCPUs (AMD EPYC).", "single points in PBEsol, RPBE, optB86b-vdW, in our DFT code (108 atoms): 226 s on 8 vCPUs (AMD EPYC).", "relaxations of a reference crystal or molecule in each functional, in our DFT code, 4 runs (1 to 2 atoms): 8 to 21 s each on 8 vCPUs (AMD EPYC, Intel Xeon).", "a search for single sites' forms with the learned potential PET-OMat-S 1.0, which only proposes structures (108 atoms): 48 s on 4 vCPUs (Intel Xeon).", "r²SCAN relaxations of one site, in our DFT code (108 atoms): 87 s on 8 vCPUs (AMD EPYC).", "r²SCAN single points at the full cutoff, on the fine mesh with a search for lower electronic states, and on the coarse mesh, in our DFT code (108 atoms): 54 s on one H100.", "single points in PBEsol, RPBE, optB86b-vdW, in our DFT code (108 atoms): 19 s on one H100."]}